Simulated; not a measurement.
{"case": "Sb in place of Si at the interface of CoSi₂(001) on Si(001), with half a plane of Co", "method": "The results below are calculated by density functional theory, and not measured. Each follows the name of its functional. The learned potential PET-MAD relaxed 178 starting structures. From its lowest, undistorted sites and displacements of the best, r²SCAN in our DFT code (PAW, 500 eV, Gaussian smearing of 0.1 eV) relaxed 19 to 0.02 eV/Å on a shifted 3×3 k-mesh, and gave the listed sites' values on 6×6. The slab has a dipole correction. Its two ends are held, at the distance that PET-MAD's relaxation or else the clean cell gave, unless r²SCAN's stress across it was over 0.3 GPa and so reset that. HSE06, also in our DFT code, ran on the whole cell at r²SCAN's structures. Its value is its difference from r²SCAN on 4×4, added to r²SCAN's. Taking that on 3×3 instead moves the energies and shifts that are given by up to 0.01 eV. For 4 of HSE06's sites our DFT code warned that a state with a gap or unpaired electrons might lie lower, which wasn't pursued. Band edges are the bulk crystal's in the same functional, placed in the cell by the potential at its atoms. For the lower density, only each region's lowest site, and any undistorted rival of a distorted one, were relaxed again by r²SCAN in a wider cell, with spin where they had it and values on 3×3. The meshes leave a change of under about 0.03 eV between the densities unresolved. A site has spin only where a moment is given. Nothing has spin–orbit coupling.", "check_against_measurements": "This method failed its check against measurements: r²SCAN missed 14 segregation and partition energies at silicides and germanides by 0.46 eV (root mean square), against 0.28 eV for guessing zero, though nearly all of those rest on one study each and about half weren't at equilibrium. Its shifts at the lowest site missed 22 measured changes in the effective barrier, mostly at unknown densities of dopant, by 0.26 eV, against 0.29 eV for guessing no change, and had the right sign for only 11 of the 15 that were 0.1 eV or more. No measurement tested the segregation energy from the semiconductor's interior, which site is lowest, the barriers themselves, or any value in HSE06 or at the lower density.", "numerical_checks": "In 24 cases at contacts, r²SCAN single points in VASP came within 0.08 eV of our DFT code's for one segregation energy each and any shift, and a finer k-mesh moved those by up to 0.04 eV. A longer search found no lower site for that energy but for a form of Se in Si that only a dense sheet can take. A slab thinner by a fifth moved four dopants' energies at one contact by up to 0.07 eV from the semiconductor's interior and 0.13 eV from the metal's.", "limits": "This is one ordered interface at 0 K, with one dopant atom in each cell. It has no steps, dislocations, vacancies, clusters or second phases, which can dominate a real sample, and nothing tests whether so much of the dopant would dissolve.", "interface": "Calculated figures here are r²SCAN's, unless another method is named. CoSi₂ (fluorite type, space group Fm-3m, with a = 5.32 Å before straining) is laid with its (001) face on Si(001), and its [1 0 0] direction along the semiconductor's [1 0 0]. The semiconductor has r²SCAN's own lattice, and the contact is strained to fit it, by +2.4% both along that direction and across it. That leaves it under a mean tension of 3.8 GPa, which a relaxed film lacks. That stress lowers a dopant's energy inside the contact by about 0.12 eV for each 5 Å³ that it adds, and does the opposite for one that shrinks the crystal. The Si ends in a plane of 4 Si, with 2 bonds between those atoms. The next plane has 2 Co, and the one over it 8 Si. The bonds from the semiconductor to the contact, up to 1.2 times the sum of the covalent radii, are 6 Si–Co of 2.31 to 2.32 Å and 4 Si–Si of 2.37 to 2.48 Å. The slab has 30 Å of the semiconductor under 14 Å of the contact. The contact's far face is held on the strained crystal's sites, and is bare. Hydrogen closes every bond of the semiconductor's far face. The learned potential PET-MAD searched over where each crystal ends and how the two lie, with single atoms of Co and Si added or removed, and r²SCAN relaxed 10 of its lowest structures. The lowest of those was taken. Short anneals with that potential then found no lower arrangement of the same atoms. The search may have missed a lower structure, and kept only abrupt ones, so any mixing or further reaction of the two crystals is left out. The structure wasn't compared with a measured one.", "definitions": "The segregation energy is that of the cell with Sb on the lowest site found at the interface, less that with it on the lowest found in one side's interior, both in place of Si. It is negative where the dopant prefers the interface, which reaches from about 3.8 Å under the boundary to 3.8 Å over it. The boundary is the height at which Si, below, meets CoSi₂. The energies in sites count from that lowest site at the interface. Every cell is neutral and has one dopant, so in an interior too the dopants form a sheet. Its carriers can pass to the other side, 1 to 2 nm away, so that reference isn't a bulk crystal's at a set Fermi level. The shift is the doped cell's barrier for electrons less the clean cell's, from the electrostatic potential at the deep atoms of each side, so that it includes any band bending in the first 1 to 2 nm. The barrier for holes changes by as much the other way. A barrier lies between the Fermi level and a band edge of bulk Si, and is negative where the Fermi level is in that band. Sb was also tried in place of Co or as an interstitial, with DFT only where the potential put that near the lowest. Sites that replace different atoms are compared at the chemical potentials that the crystals Si and CoSi₂ set.", "warnings": ["In r²SCAN the fit leaves CoSi₂ under a mean tension of 3.8 GPa, which can move a misfitting dopant's energy there by tenths of an eV from a relaxed film's.", "Some of these results are doubtful; see the notes after them."], "dopant_density_in_1e14_per_cm2": 1.69, "segregation_energy_eV": {"from the interior of Si": {"r2SCAN": -0.9, "HSE06": -1.03}, "from the interior of CoSi₂": {"r2SCAN": -1.31, "HSE06": -1.18}}, "electron_barrier_shift_eV": {"r2SCAN": -0.01, "HSE06": -0.01}, "lowest_site_at_the_interface": {"relaxed_in": "r2SCAN", "place": "the second atomic layer of CoSi₂", "sort": "in place of Si", "height_over_the_boundary_A": 1.4, "neighbours": "3 Co at 2.49 to 2.54 Å", "replaces_atom": 109, "moved_off_that_site_A": 0.5}, "partition_energy_eV": {"inside CoSi₂ less inside Si": {"r2SCAN": 0.41, "HSE06": 0.16}}, "barriers_eV": {"r2SCAN": {"clean": {"for electrons": 0.59, "for holes": 0.19}, "doped": {"for electrons": 0.58, "for holes": 0.2}}, "HSE06": {"clean": {"for electrons": 0.81, "for holes": 0.35}, "doped": {"for electrons": 0.8, "for holes": 0.36}}}, "at_a_lower_density_in_r2SCAN": {"dopant_density_in_1e14_per_cm2": 0.84, "segregation_energy_eV": {"from the interior of Si": -0.78, "from the interior of CoSi₂": -1.28}, "electron_barrier_shift_eV": -0.01, "neighbours_at_the_interface": "3 Co at 2.48 to 2.55 Å"}, "sites": [{"relaxed_in": "r2SCAN", "place": "the interior of Si", "sort": "in place of Si", "height_over_the_boundary_A": -14.0, "neighbours": "4 Si at 2.56 to 2.57 Å", "replaces_atom": 54, "counts_as_the_interface": false, "energy_eV": {"r2SCAN": 0.9, "HSE06": 1.03}, "raises_the_upper_ends_levels_against_the_lowers_by_eV": {"r2SCAN": 0.64}}, {"relaxed_in": "r2SCAN", "place": "the seventh atomic layer of Si", "sort": "in place of Si", "height_over_the_boundary_A": -8.6, "neighbours": "4 Si at 2.56 to 2.57 Å", "replaces_atom": 58, "counts_as_the_interface": false, "energy_eV": {"r2SCAN": 0.77}, "raises_the_upper_ends_levels_against_the_lowers_by_eV": {"r2SCAN": 0.61}}, {"relaxed_in": "r2SCAN", "place": "the third atomic layer of Si", "sort": "in place of Si", "height_over_the_boundary_A": -3.3, "neighbours": "4 Si at 2.54 to 2.58 Å", "replaces_atom": 80, "counts_as_the_interface": true, "energy_eV": {"r2SCAN": 0.39, "HSE06": 0.41}, "electron_barrier_shift_eV": {"r2SCAN": -0.6, "HSE06": -0.75}}, {"relaxed_in": "r2SCAN", "place": "the second atomic layer of Si", "sort": "in place of Si", "height_over_the_boundary_A": -1.8, "neighbours": "4 Si at 2.55 to 2.57 Å", "replaces_atom": 87, "counts_as_the_interface": true, "energy_eV": {"r2SCAN": 0.24}, "electron_barrier_shift_eV": {"r2SCAN": -0.41}}, {"relaxed_in": "r2SCAN", "place": "the first atomic layer of Si", "sort": "in place of Si", "height_over_the_boundary_A": -0.6, "neighbours": "4 Si at 2.54 to 2.65 Å", "replaces_atom": 82, "counts_as_the_interface": true, "energy_eV": {"r2SCAN": 0.14, "HSE06": 0.2}, "electron_barrier_shift_eV": {"r2SCAN": -0.26, "HSE06": -0.33}}, {"relaxed_in": "r2SCAN", "place": "the second atomic layer of CoSi₂", "sort": "in place of Si", "height_over_the_boundary_A": 1.4, "neighbours": "3 Co at 2.49 to 2.54 Å", "replaces_atom": 109, "moved_off_that_site_A": 0.5, "counts_as_the_interface": true, "energy_eV": {"r2SCAN": 0.0, "HSE06": 0.0}, "electron_barrier_shift_eV": {"r2SCAN": -0.01, "HSE06": -0.01}}, {"relaxed_in": "r2SCAN", "place": "the second atomic layer of CoSi₂", "sort": "in place of Si", "height_over_the_boundary_A": 1.5, "neighbours": "2 Co at 2.50 to 2.53 Å and 3 Si at 2.55 to 2.83 Å", "replaces_atom": 101, "counts_as_the_interface": true, "energy_eV": {"r2SCAN": 0.24}, "electron_barrier_shift_eV": {"r2SCAN": -0.11}}, {"relaxed_in": "r2SCAN", "place": "the interior of CoSi₂", "sort": "in place of Si", "height_over_the_boundary_A": 9.6, "neighbours": "4 Co at 2.42 Å and 6 Si at 2.72 to 2.81 Å", "replaces_atom": 148, "counts_as_the_interface": false, "energy_eV": {"r2SCAN": 1.31, "HSE06": 1.18}}], "change_in_an_electrons_potential_energy": {"about": "In r²SCAN, with the dopant on that lowest site: the median over the other atoms in slices of 4 Å, against the deep atoms of Si.", "height_over_the_boundary_A": [-30, -26, -22, -18, -14, -10, -6, -2, 2, 6, 10, 13], "eV": [0.0, 0.0, 0.0, 0.0, 0.0, 0.0, 0.0, 0.0, -0.03, 0.02, 0.01, 0.01]}, "structures": {"about": "Cartesian positions in Å, both relaxed in r²SCAN. The doped one has the lowest site at the interface, and began from PET-MAD's relaxed structure. Atoms count from 1.", "cell": [[7.6993, 0.0, 0.0], [0.0, 7.6993, 0.0], [0.0, 0.0, 59.4562]], "boundary_z": 38.17, "held_atoms": [1, 2, 9, 10, 17, 18, 25, 26, 33, 34, 35, 36, 37, 38, 39, 40, 144, 145, 146, 152, 153, 154, 160, 161, 162, 168, 169, 170], "clean": ["Si 3.557 3.856 7.873", "Si 3.905 5.781 9.158", "Si 5.825 1.931 10.518", "Si 5.788 3.856 11.878", "Si 0.014 0.006 13.238", "Si 0.016 1.931 14.600", "Si 1.941 5.781 15.961", "Si 1.941 0.007 17.323", "Si 3.557 0.006 7.874", "Si 3.905 1.931 9.159", "Si 5.825 5.781 10.518", "Si 5.788 0.006 11.878", "Si 0.014 3.856 13.239", "Si 0.016 5.781 14.600", "Si 1.941 1.931 15.961", "Si 1.941 3.856 17.321", "Si 7.406 3.856 7.874", "Si 0.055 5.781 9.159", "Si 1.976 1.931 10.518", "Si 1.939 3.856 11.878", "Si 3.863 0.007 13.238", "Si 3.866 1.931 14.600", "Si 5.791 5.781 15.961", "Si 5.790 0.007 17.323", "Si 7.406 0.007 7.874", "Si 0.055 1.931 9.159", "Si 1.976 5.781 10.518", "Si 1.939 0.006 11.878", "Si 3.863 3.856 13.239", "Si 3.866 5.781 14.600", "Si 5.791 1.931 15.961", "Si 5.790 3.856 17.321", "H 2.083 3.855 7.671", "H 4.123 3.855 6.500", "H 2.083 0.006 7.673", "H 4.122 0.007 6.500", "H 0.273 3.855 6.500", "H 5.933 3.857 7.672", "H 5.933 0.007 7.671", "H 0.273 0.007 6.500", "Si 3.866 3.856 18.682", "Si 3.866 5.780 20.045", "Si 5.790 1.933 21.406", "Si 5.790 3.856 22.771", "Si 0.016 0.007 24.124", "Si 0.016 1.927 25.491", "Si 1.940 5.788 26.851", "Si 1.940 0.006 28.226", "Si 3.865 3.859 29.555", "Si 3.866 0.007 18.684", "Si 3.866 1.933 20.045", "Si 5.790 5.780 21.406", "Si 5.790 0.007 22.764", "Si 0.016 3.856 24.133", "Si 0.016 5.786 25.489", "Si 1.940 1.925 26.853", "Si 1.940 3.858 28.199", "Si 3.865 0.006 29.593", "Si 0.016 3.856 18.682", "Si 0.016 5.780 20.045", "Si 1.941 1.933 21.406", "Si 1.941 3.856 22.771", "Si 3.865 0.007 24.124", "Si 3.865 1.927 25.491", "Si 5.790 5.788 26.851", "Si 5.790 0.006 28.226", "Si 0.016 3.859 29.555", "Si 0.016 0.007 18.684", "Si 0.016 1.933 20.045", "Si 1.941 5.780 21.406", "Si 1.941 0.007 22.764", "Si 3.865 3.856 24.133", "Si 3.865 5.786 25.490", "Si 5.790 1.925 26.853", "Si 5.790 3.858 28.199", "Si 0.016 0.006 29.593", "Si 3.865 5.761 30.938", "Si 5.790 1.959 32.291", "Si 5.790 3.851 33.711", "Si 0.015 0.000 34.945", "Si 0.015 1.873 36.401", "Si 1.940 6.361 37.618", "Si 3.865 1.953 30.931", "Si 5.790 5.756 32.300", "Si 5.790 0.013 33.601", "Si 0.015 3.849 35.095", "Si 0.015 5.826 36.381", "Si 1.940 1.075 37.645", "Si 0.016 5.761 30.938", "Si 1.940 1.958 32.291", "Si 1.940 3.851 33.711", "Si 3.865 0.000 34.945", "Si 3.865 1.873 36.401", "Si 5.790 6.361 37.619", "Si 0.016 1.953 30.932", "Si 1.940 5.756 32.300", "Si 1.940 0.013 33.601", "Si 3.865 3.849 35.095", "Si 3.865 5.827 36.380", "Si 5.790 1.075 37.645", "Si 5.792 5.860 39.940", "Si 3.865 7.671 40.126", "Co 1.940 3.902 41.132", "Si 3.865 3.863 42.520", "Si 1.940 5.732 42.592", "Co 0.015 1.969 43.853", "Co 3.865 1.752 38.726", "Si 5.790 1.854 39.991", "Si 3.865 3.625 39.972", "Co 1.940 7.674 41.364", "Si 3.865 0.022 42.622", "Si 1.940 1.966 42.557", "Co 0.015 5.757 43.863", "Si 1.939 5.860 39.940", "Si 0.015 7.670 40.125", "Co 5.790 3.902 41.132", "Si 0.015 3.862 42.520", "Si 5.789 5.732 42.592", "Co 3.865 1.969 43.853", "Co 0.015 1.753 38.726", "Si 1.940 1.854 39.990", "Si 0.015 3.625 39.971", "Co 5.790 7.674 41.364", "Si 0.015 0.023 42.622", "Si 5.790 1.966 42.557", "Co 3.865 5.757 43.863", "Si 1.940 1.945 45.166", "Si 0.015 3.859 45.186", "Co 5.790 0.016 46.464", "Si 1.940 5.786 45.166", "Si 0.015 0.015 45.166", "Co 5.790 3.866 46.477", "Si 5.790 1.945 45.166", "Si 3.865 3.859 45.186", "Co 1.940 0.016 46.464", "Si 5.790 5.786 45.166", "Si 3.865 0.015 45.166", "Co 1.940 3.866 46.477", "Si 0.015 0.023 47.770", "Si 5.790 1.938 47.780", "Co 3.865 5.795 49.073", "Si 5.789 5.793 50.374", "Si 3.865 0.018 50.376", "Co 1.940 3.868 51.663", "Si 3.865 3.868 52.956", "Si 1.940 5.793 52.956", "Si 0.015 3.866 47.774", "Si 5.790 5.790 47.776", "Co 3.865 1.942 49.078", "Si 5.789 1.942 50.372", "Si 3.865 3.868 50.377", "Co 1.940 0.018 51.663", "Si 3.865 0.019 52.956", "Si 1.940 1.943 52.956", "Si 3.865 0.023 47.770", "Si 1.940 1.938 47.780", "Co 0.015 5.795 49.073", "Si 1.940 5.793 50.374", "Si 0.015 0.018 50.376", "Co 5.789 3.868 51.663", "Si 0.015 3.868 52.956", "Si 5.790 5.793 52.956", "Si 3.865 3.866 47.774", "Si 1.940 5.790 47.775", "Co 0.015 1.942 49.078", "Si 1.940 1.942 50.372", "Si 0.015 3.868 50.377", "Co 5.789 0.018 51.663", "Si 0.015 0.019 52.956", "Si 5.790 1.943 52.956"], "doped": ["Si 3.557 3.856 7.812", "Si 3.905 5.781 9.097", "Si 5.825 1.930 10.459", "Si 5.788 3.854 11.820", "Si 0.014 0.004 13.181", "Si 0.016 1.928 14.543", "Si 1.941 5.778 15.906", "Si 1.941 0.003 17.269", "Si 3.557 0.006 7.813", "Si 3.905 1.931 9.098", "Si 5.825 5.779 10.458", "Si 5.788 0.005 11.819", "Si 0.014 3.854 13.181", "Si 0.016 5.779 14.543", "Si 1.941 1.928 15.905", "Si 1.941 3.853 17.267", "Si 7.406 3.856 7.813", "Si 0.055 5.781 9.098", "Si 1.976 1.930 10.458", "Si 1.939 3.855 11.819", "Si 3.863 0.004 13.181", "Si 3.866 1.928 14.543", "Si 5.791 5.778 15.905", "Si 5.791 0.003 17.269", "Si 7.406 0.007 7.813", "Si 0.055 1.931 9.098", "Si 1.976 5.780 10.458", "Si 1.939 0.005 11.819", "Si 3.863 3.854 13.181", "Si 3.866 5.778 14.543", "Si 5.791 1.928 15.905", "Si 5.791 3.853 17.267", "H 2.083 3.855 7.611", "H 4.123 3.855 6.439", "H 2.083 0.006 7.612", "H 4.122 0.007 6.439", "H 0.273 3.855 6.440", "H 5.933 3.857 7.611", "H 5.933 0.007 7.610", "H 0.273 0.007 6.440", "Si 3.866 3.852 18.629", "Si 3.866 5.775 19.993", "Si 5.790 1.928 21.355", "Si 5.790 3.851 22.721", "Si 0.016 0.000 24.075", "Si 0.016 1.920 25.443", "Si 1.940 5.780 26.805", "Si 1.939 -0.002 28.182", "Si 3.865 3.850 29.510", "Si 3.866 0.002 18.631", "Si 3.866 1.928 19.993", "Si 5.790 5.774 21.355", "Si 5.790 0.001 22.715", "Si 0.016 3.850 24.084", "Si 0.016 5.779 25.442", "Si 1.941 1.917 26.805", "Si 1.940 3.848 28.153", "Si 3.865 -0.002 29.547", "Si 0.016 3.852 18.629", "Si 0.016 5.775 19.993", "Si 1.941 1.928 21.355", "Si 1.941 3.850 22.721", "Si 3.866 0.000 24.076", "Si 3.866 1.919 25.443", "Si 5.791 5.780 26.805", "Si 5.792 -0.001 28.182", "Si 0.016 3.845 29.510", "Si 0.016 0.002 18.631", "Si 0.016 1.928 19.993", "Si 1.941 5.774 21.355", "Si 1.941 0.001 22.714", "Si 3.866 3.850 24.085", "Si 3.866 5.779 25.444", "Si 5.791 1.917 26.805", "Si 5.790 3.848 28.153", "Si 0.016 -0.003 29.553", "Si 3.865 5.754 30.893", "Si 5.784 1.949 32.254", "Si 5.782 3.844 33.674", "Si 0.015 0.004 34.904", "Si 0.015 1.882 36.359", "Si 1.913 6.355 37.597", "Si 3.865 1.944 30.887", "Si 5.791 5.743 32.255", "Si 5.791 -0.003 33.558", "Si 0.015 3.847 35.041", "Si 0.015 5.823 36.326", "Si 1.926 1.072 37.613", "Si 0.016 5.747 30.892", "Si 1.946 1.949 32.254", "Si 1.948 3.844 33.674", "Si 3.865 -0.040 34.898", "Si 3.865 1.823 36.337", "Si 5.817 6.355 37.597", "Si 0.016 1.943 30.897", "Si 1.940 5.744 32.255", "Si 1.939 -0.003 33.558", "Si 3.865 3.837 35.079", "Si 3.865 5.817 36.384", "Si 5.802 1.072 37.612", "Si 6.074 5.874 39.924", "Si 3.863 7.780 40.140", "Co 1.893 3.921 41.178", "Si 3.864 3.868 42.510", "Si 1.942 5.765 42.587", "Co 0.014 1.974 43.851", "Co 3.864 1.706 38.650", "Si 5.789 1.894 39.970", "Sb 3.864 4.018 39.575", "Co 1.950 7.688 41.326", "Si 3.864 0.007 42.622", "Si 1.940 1.982 42.544", "Co 0.014 5.790 43.867", "Si 1.656 5.874 39.924", "Si 0.015 7.781 40.130", "Co 5.834 3.921 41.178", "Si 0.014 3.878 42.539", "Si 5.786 5.765 42.587", "Co 3.864 1.970 43.840", "Co 0.014 1.798 38.692", "Si 1.938 1.895 39.970", "Si 0.014 3.688 39.952", "Co 5.778 7.688 41.325", "Si 0.014 0.040 42.621", "Si 5.788 1.983 42.544", "Co 3.864 5.765 43.867", "Si 1.940 1.951 45.159", "Si 0.014 3.872 45.176", "Co 5.785 0.021 46.462", "Si 1.939 5.789 45.164", "Si 0.014 0.033 45.169", "Co 5.791 3.868 46.477", "Si 5.788 1.951 45.159", "Si 3.864 3.863 45.175", "Co 1.944 0.021 46.462", "Si 5.789 5.789 45.164", "Si 3.864 0.027 45.165", "Co 1.938 3.868 46.477", "Si 0.015 0.022 47.767", "Si 5.790 1.942 47.777", "Co 3.864 5.797 49.070", "Si 5.789 5.794 50.374", "Si 3.865 0.020 50.375", "Co 1.940 3.868 51.663", "Si 3.865 3.868 52.956", "Si 1.940 5.793 52.956", "Si 0.015 3.866 47.772", "Si 5.791 5.796 47.773", "Co 3.864 1.943 49.075", "Si 5.789 1.943 50.370", "Si 3.864 3.869 50.374", "Co 1.940 0.018 51.663", "Si 3.865 0.019 52.956", "Si 1.940 1.943 52.956", "Si 3.864 0.023 47.770", "Si 1.938 1.942 47.777", "Co 0.015 5.794 49.072", "Si 1.940 5.794 50.374", "Si 0.015 0.019 50.376", "Co 5.789 3.868 51.663", "Si 0.015 3.868 52.956", "Si 5.790 5.793 52.956", "Si 3.864 3.868 47.771", "Si 1.938 5.796 47.773", "Co 0.015 1.942 49.077", "Si 1.940 1.943 50.370", "Si 0.015 3.868 50.375", "Co 5.789 0.018 51.663", "Si 0.015 0.019 52.956", "Si 5.790 1.943 52.956"]}, "notes_on_the_results": {"warnings": ["On some of the other sites r²SCAN's Fermi level reaches a band edge, which limits their shifts.", "In r²SCAN a site about halfway to the interior of Si differs from the like site there by −0.13 eV, so that reference depends on its depth or its neighbours."]}, "run_times": ["r²SCAN relaxation in our DFT code, 25 runs (170 to 340 atoms): 180 to 689 s each on 16 vCPUs (AMD EPYC).", "search of the dopant's sites with the learned potential PET-MAD (170 atoms): 536 s on 16 vCPUs (Intel Xeon).", "r²SCAN single point in our DFT code, 29 runs (170 to 340 atoms): 113 to 744 s each on 16 vCPUs (AMD EPYC, Intel Xeon).", "HSE06 single point in our DFT code, 7 runs (170 atoms): 284 to 474 s each on 32 vCPUs (AMD EPYC).", "run in our DFT code that needed a larger machine, 5 runs (170 atoms): 404 to 471 s each on 32 vCPUs (AMD EPYC).", "HSE06 single point in our DFT code, 5 runs (170 atoms): 462 to 718 s each on 60 vCPUs (Intel Xeon).", "r²SCAN band edges of a bulk crystal in our DFT code, 2 runs (2 atoms): 5 s each on 16 vCPUs (AMD EPYC).", "HSE06 band edges of a bulk crystal in our DFT code (2 atoms): 7 s on 16 vCPUs (AMD EPYC)."]}